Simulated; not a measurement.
{"formula": "CsReO4", "space_group": "I4_1/amd", "property": "Raman spectrum", "method": {"name": "harmonic modes at Γ, from force constants, Born charges and Raman tensors by perturbation theory in r²SCAN, with Placzek's formula for a powder's areas at 532 nm and 300 K, off resonance", "program": "The DFT code, with our own scripts for the modes, their symmetries and their areas", "known_error": "In our tests on 40 insulators, half of 110 measured Raman lines were met within 1.4%, and nine in ten within 7%; none of those crystals had an imaginary mode at Γ."}, "notes": ["Strongest means of largest area. Widths aren't calculated, and a narrow line may stand taller.", "A mode whose frequency is imaginary or zero has no Raman strength.", "Only a few kinds of bond are examined in naming a mode's motion, so it may also stretch others.", "A negative frequency is an imaginary one.", "The values leave out spin–orbit coupling.", "The remaining notes are on the crystal's structure and ground state.", "A real form can lie above another if it is made at high pressure or temperature. DFT can also misrank two forms, as r²SCAN puts rutile above anatase, and hcp Co above bcc.", "The gap in r²SCAN is typically 20 to 30% too narrow, by our tests."], "caution": "Some of these results are doubtful; see the notes after them.", "structure": {"origin_choice": 2, "cell": {"a": 5.912, "c": 14.749}, "sites": [["Cs", "4a", 0, 0.75, 0.125], ["Re", "4b", 0, 0.25, 0.375], ["O", "16h", 0, 0.0101, 0.3079]], "relaxed_in": "r²SCAN", "starting_structure": "a calculated one from the Materials Project"}, "values": {"lines_allowed_by_symmetry": 12, "strongest_line_cm-1": null, "strongest_line_percent_of_area": null, "strongest_line_efficiency_1e-9_per_cm_per_sr": null, "total_efficiency_1e-9_per_cm_per_sr": null, "lines": [{"frequency_cm-1": -40, "symmetry": "Eg", "area_percent_of_strongest": null, "kinetic_energy_and_motion": "O 64%, Re 28%"}, {"frequency_cm-1": 35, "symmetry": "B1g", "area_percent_of_strongest": null, "kinetic_energy_and_motion": "Re 57%, Cs 25%, O 18%; shifts ReO₄ groups"}, {"frequency_cm-1": 47, "symmetry": "Eg", "area_percent_of_strongest": null, "kinetic_energy_and_motion": "Cs 82%"}, {"frequency_cm-1": 67, "symmetry": "Eg", "area_percent_of_strongest": null, "kinetic_energy_and_motion": "O 56%, Re 33%"}, {"frequency_cm-1": 82, "symmetry": "B1g", "area_percent_of_strongest": null, "kinetic_energy_and_motion": "Cs 75%, Re 19%"}, {"frequency_cm-1": 331, "symmetry": "B2g", "area_percent_of_strongest": null, "kinetic_energy_and_motion": "O 100%; bends ReO₄ groups"}, {"frequency_cm-1": 338, "symmetry": "A1g", "area_percent_of_strongest": null, "kinetic_energy_and_motion": "O 100%; bends ReO₄ groups"}, {"frequency_cm-1": 339, "symmetry": "Eg", "area_percent_of_strongest": null, "kinetic_energy_and_motion": "O 86%; bends ReO₄ groups"}, {"frequency_cm-1": 342, "symmetry": "B1g", "area_percent_of_strongest": null, "kinetic_energy_and_motion": "O 87%; bends ReO₄ groups"}, {"frequency_cm-1": 916, "symmetry": "Eg", "area_percent_of_strongest": null, "kinetic_energy_and_motion": "O 88%; stretches Re–O antisymmetrically"}, {"frequency_cm-1": 951, "symmetry": "B1g", "area_percent_of_strongest": null, "kinetic_energy_and_motion": "O 89%; stretches Re–O antisymmetrically"}, {"frequency_cm-1": 1005, "symmetry": "A1g", "area_percent_of_strongest": null, "kinetic_energy_and_motion": "O 100%; stretches Re–O symmetrically"}], "optical_modes_by_where_symmetry_allows_them": {"Raman": "2A1g + 4B1g + B2g + 5Eg", "infrared": "3A2u + 4Eu", "neither Raman nor infrared": "A1u + A2g + B1u + 2B2u"}, "mean_electronic_permittivity": 2.52}, "ground_state": {"method": "r²SCAN", "program": "dft", "energy_above_hull_meV_per_atom": 10, "magnetic_order": "none"}, "notes_on_the_results": {"notes": ["Its lines under 50 cm⁻¹ aren't counted among the strongest, in the shares or in the efficiencies. They lie close to the laser's own line, and their areas go nearly as the inverse square of an unsure frequency. As calculated, and in percent of the strongest line above 50 cm⁻¹, those areas are 5 at 35 and 30 at 47 cm⁻¹.", "By the unsettled areas, the line of largest area above 50 cm⁻¹, at 1005 cm⁻¹ and of symmetry A1g, has an efficiency of 114 × 10⁻⁹ per cm and steradian, and 37% of the area of all the lines above 50 cm⁻¹. Together, they have 304 × 10⁻⁹ per cm and steradian.", "No strongest line or area counts as a value, since the structure is unstable as calculated.", "In the vibration at 1005 cm⁻¹, with the largest move of an atom taken as 0.1 Å, the first-order changes of length include +0.10 Å for Re–O (1.73 Å long) and −0.09 to −0.02 Å for Cs–O (3.11 to 3.48 Å long, and changing most at 3.11).", "An imaginary frequency means that in r²SCAN the crystal would distort along that vibration. Moving the atoms along the vibration at 49i cm⁻¹ would lower the space group to I4_1/a.", "An imaginary mode, A2g at 49i cm⁻¹, isn't Raman-active, and so isn't among the lines.", "Its harmonic spectrum, by frozen waves, has a mode of 49i cm⁻¹ at Γ, so the crystal may distort at 0 K, and all of this is for the undistorted structure.", "The remaining notes are on the crystal's structure and ground state.", "The crystal lies 10 meV per atom above another structure of this formula, one from the Materials Project in space group Pnma."]}, "run_times": {"this_property": ["r²SCAN DFPT Γ-point phonons, permittivity and Born charges with their ground state (12 atoms, 32 k-points, further k-points of its own for the field's response): 56 s on 4 vCPUs (Intel Xeon 6975P-C).", "r²SCAN DFPT Raman tensors and χ⁽²⁾ with their ground state (12 atoms, 3×3×3 k-mesh, further k-points of its own for the field's response): 33 s on 16 vCPUs (Intel Xeon).", "Together these used 13 vCPU-minutes."]}}